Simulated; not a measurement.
{"formula": "Ba2ZnBi6", "space_group": "C2/m", "property": "relaxed structure and formation energy", "method": {"name": "r²SCAN+rVV10", "program": "our DFT code"}, "notes": ["A learned potential took the relaxation's first steps, and DFT finished it. No distortion of lower symmetry was looked for, except any that an order of spins or orbitals brings, so the crystal may be unstable against one.", "The values with spin–orbit coupling rest on a further run, with no atom moved. All the others leave it out. In our tests on six compounds, our DFT code and VASP differed by 0.01 eV per atom on average in the coupling's effect on the formation energy.", "The hull is built from a list of measured and predicted phases of these elements, in the same method. Most of those were relaxed by a learned potential and then loosely by DFT, which in a few left the potential's cell as it was.", "Without spin–orbit coupling, which lowers free atoms of Tl, Pb, Bi and Po, the cohesive energy is too high.", "The states at the Fermi level are averaged over about 0.1 eV.", "A label such as Bi1 counts that element's sites, in the structure's order.", "The formation energy is relative to bcc Ba, hcp Zn and rhombohedral Bi.", "Our list of phases has no other structure of this formula, so none was compared."], "values": {"formation_energy_eV_per_atom": -0.465, "energy_above_hull_meV_per_atom": 85, "cohesive_energy_eV_per_atom": 2.84, "band_gap_eV": 0.0, "states_at_fermi_level_per_eV_per_atom": 0.47, "unenhanced_sommerfeld_coefficient_mJ_per_K2_per_mol_of_atoms": 1.12, "density_g_per_cm3": 9.05, "volume_Å3_per_atom": 32.49, "magnetic_order": "none", "formation_energy_with_spin_orbit_eV_per_atom": -0.478, "band_gap_with_spin_orbit_eV": 0.0, "states_at_fermi_level_with_spin_orbit_per_eV_per_atom": 0.46, "dimensions_of_bonding": 3, "is_polar": false, "nearest_neighbours_Å": {"Zn–Bi": 2.83, "Ba–Bi": 3.63}, "neighbours": {"Ba": "11 Bi at 3.63 to 3.79 Å, 2 Zn at 4.20 Å and 1 Ba at 4.41 Å", "Zn": "6 Bi (2 at 2.83 and 4 at 2.95 Å) [octahedron, angles 72 to 108°]", "Bi1": "1 Zn at 2.83 Å, 5 Bi (2 at 3.41, 1 at 3.42 and 2 at 3.49 Å) and 3 Ba (2 at 3.63 and 1 at 3.68 Å)", "Bi2": "1 Zn at 2.95 Å, 5 Bi at 3.31 to 3.68 Å and 4 Ba at 3.70 to 3.79 Å"}, "lowest_mixture_of_other_formulas": [{"formula": "BaBi2", "space_group": "P2_1/m", "share_of_atoms": 0.641, "formation_energy_eV_per_atom": -0.817, "structure_is_by_analogy": true}, {"formula": "Bi", "share_of_atoms": 0.239}, {"formula": "BaZn13", "space_group": "Fm-3c", "share_of_atoms": 0.12, "formation_energy_eV_per_atom": -0.219, "structure_is_from": "the Materials Project"}], "energy_above_that_mixture_meV_per_atom": 85}, "structure": {"cell": {"a": 12.838, "b": 7.147, "c": 8.858, "beta": 133.97}, "sites": [["Ba", "4i", 0.4461, 0, 0.1883], ["Zn", "2a", 0, 0, 0], ["Bi", "4i", 0.0509, 0, 0.7366], ["Bi", "8j", 0.248, 0.2574, 0.6844]], "relaxed_in": "r²SCAN+rVV10", "before_relaxation": {"source": "a calculated one from the Alexandria database", "space_group": "C2/m", "cell": {"a": 12.944, "b": 7.246, "c": 9.012, "beta": 133.83}, "sites": [["Ba", "4i", 0.4461, 0, 0.1901], ["Zn", "2a", 0, 0, 0], ["Bi", "4i", 0.0483, 0, 0.7323], ["Bi", "8j", 0.248, 0.2553, 0.6851]]}}, "notes_on_the_results": {"notes": ["No moments survive from a start with parallel spins."], "on_the_method": {"known_error": "On compounds with a large volume per atom in our tests, it missed measured formation enthalpies by 0.06 eV per atom and volumes by 1.7% on average. Its competing phases and elements may have used any of our builds. Put on one zero, their energies agreed within 0.13 meV per atom in nine of ten, but about one magnetic run in fifty ended in another state."}}, "run_times": {"relaxation_and_ground_state": ["The learned potential PET-MAD, first guess at the structure, which DFT may not use (9 atoms): 14 s on 4 vCPUs (AMD EPYC).", "Our DFT code, r²SCAN+rVV10 single point, 2 runs (9 atoms): 16 s (32 k-points, spin-polarised) and 16 s (108 k-points, light settings) on 4 vCPUs (AMD EPYC).", "Our DFT code, r²SCAN+rVV10 single point, 2 runs (9 atoms): 9 s (7×7×7 k-mesh) and 11 s (108 k-points, spin-polarised, light settings) on 16 vCPUs (AMD EPYC).", "Our DFT code, r²SCAN+rVV10 relaxation, 2 runs (9 atoms): 20 s (144 k-points, 9 steps) and 30 s (7×7×7 k-mesh, 7 steps) on 16 vCPUs (AMD EPYC).", "Our DFT code, r²SCAN+rVV10 single point with band energies (9 atoms, 180 k-points, bands at 239 k-points): 12 s on 16 vCPUs (AMD EPYC).", "Our DFT code, r²SCAN+rVV10 single point with density of states (9 atoms, 4×4×4 k-mesh, 8×8×8 k-mesh for the density of states): 10 s on 16 vCPUs (AMD EPYC).", "Our DFT code, r²SCAN+rVV10+SOC single point with density of states (9 atoms, 4×4×4 k-mesh, 8×8×8 k-mesh for the density of states): 32 s on 16 vCPUs (AMD EPYC).", "Together these used 36 vCPU-minutes."]}}